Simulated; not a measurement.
{"material": "Si₀.₇₅Ge₀.₂₅/Si on Si₀.₂₅Ge₀.₇₅(001)", "family": "junctions of silicon, germanium and tin", "design": {"substrate": "Si0.25Ge0.75", "face": "001", "first": "Si0.75Ge0.25", "second": "Si"}, "junction": "Si₀.₇₅Ge₀.₂₅/Si on Si₀.₂₅Ge₀.₇₅(001)", "substrate": "Si0.25Ge0.75", "face": "001", "method": "VASP. Each layer is strained to the substrate's lattice and relaxed in r²SCAN+rVV10. Its band edges are HSE06's, plus the shift that spin–orbit coupling gives the valence edge in r²SCAN. A superlattice of the two, relaxed in r²SCAN, lines them up. An alloy's conduction edge is the centre of its lowest unfolded valley. Its valence edge comes from the centre of its cell's three top levels, split again by the standard three-band formula, with its parents' calculated splitting under this strain and the cell's own strength of spin–orbit coupling.", "check_against_measurements": {"summary": "Against 19 measured junctions on (001), the barrier for holes missed by 0.10 eV on average, which passed narrowly. Most were measured by only one laboratory each, 17 have pure silicon as one side, and only three differ in tin, by up to 10%. The four barriers for electrons all join silicon to alloys with at most 35% germanium, so those in germanium-rich or tin alloys are unchecked, as are junctions of germanium with its tin alloys, the (110) face and the gaps.", "properties": {"barrier for holes": {"bar": "met", "least_change_taken_as_resolved": "0.2 eV"}, "barrier for electrons": {"bar": "missed, with only four measured junctions against the six needed, though those were 0.05 eV off on average", "least_change_taken_as_resolved": "0.2 eV"}}}, "limits": "The atoms are at rest and the interfaces abrupt. Each layer is taken as coherent and uniform, whether or not it could be grown so. This method's gaps are mostly too small, by up to about 0.3 eV in cubic III–V compounds, 0.5 in cubic II–VI ones and 0.9 in ZnO, so it can close a narrow gap that is really open. Against the centre of the top levels in cells of 256 atoms, in r²SCAN without spin–orbit coupling, an alloy's valence edge was mostly within 0.04 eV, but up to 0.12 too low in alloys of very unlike anions, whose highest, partly localised level lay up to 0.18 above it. The small cell also mixes the valleys, so the conduction edge can lie 0.3 eV above the cell's lowest level, and is then uncertain by about 0.1.", "definition": "A barrier is the step in energy that a carrier meets in passing from the first layer into the second, as the mean of the superlattice's two interfaces. For electrons it is the second layer's conduction edge less the first's, and for holes the first layer's valence edge less the second's.", "barriers_eV": {"HSE06": {"electrons": -0.198, "holes": 0.113}, "HSE06 with spin–orbit coupling": {"electrons": -0.198, "holes": 0.122}}, "alignment_as_calculated": "of type II, with electrons in the second layer and holes in the first, whose edges lie 0.51 eV apart, though its smaller barrier is near enough to zero for the method's error to change the type", "first_layer": {"material": "Si0.75Ge0.25", "cell": "one special quasirandom structure of 32 atoms", "unstrained_a_by_Vegards_law_A": 5.486, "mean_strain_in_plane_percent": 2.01, "strain_along_growth_axis_percent": -1.72, "mean_tensile_stress_in_plane_GPa": 3.5, "mean_bond_lengths_A": {"Ge–Ge": 2.45, "Si–Ge": 2.41, "Si–Si": 2.377}, "band_gap_eV": {"HSE06": 0.713, "HSE06 with spin–orbit coupling": 0.704}, "HSE06_valleys_above_conduction_edge_eV": {"Δ": [0.35, 0.36, 0.0], "X": [0.43, 0.46, 0.16], "L": [0.82, 0.83, 0.82, 0.83], "Γ": [2.16]}, "splitting_of_top_two_valence_bands_from_its_parents_under_this_strain_eV": 0.227, "small_cells_own_highest_level_above_the_valence_edge_eV": 0.003, "structure_before_relaxing": {"cell_A": [[7.914, 0.0, 0.0], [0.0, 7.914, 0.0], [0.0, 0.0, 10.769]], "symbols": ["Si", "Si", "Si", "Ge", "Ge", "Si", "Si", "Si", "Si", "Si", "Si", "Si", "Ge", "Si", "Ge", "Si", "Si", "Si", "Si", "Si", "Ge", "Si", "Si", "Si", "Si", "Ge", "Ge", "Si", "Si", "Ge", "Si", "Si"], "positions_A": [[0.0, 0.0, 0.673], [1.978, 0.0, 2.019], [1.978, 1.978, 3.365], [0.0, 1.978, 4.712], [0.0, 0.0, 6.058], [1.978, 0.0, 7.404], [1.978, 1.978, 8.75], [0.0, 1.978, 10.096], [0.0, 3.957, 0.673], [1.978, 3.957, 2.019], [1.978, 5.935, 3.365], [0.0, 5.935, 4.712], [0.0, 3.957, 6.058], [1.978, 3.957, 7.404], [1.978, 5.935, 8.75], [0.0, 5.935, 10.096], [3.957, 0.0, 0.673], [5.935, 0.0, 2.019], [5.935, 1.978, 3.365], [3.957, 1.978, 4.712], [3.957, 0.0, 6.058], [5.935, 0.0, 7.404], [5.935, 1.978, 8.75], [3.957, 1.978, 10.096], [3.957, 3.957, 0.673], [5.935, 3.957, 2.019], [5.935, 5.935, 3.365], [3.957, 5.935, 4.712], [3.957, 3.957, 6.058], [5.935, 3.957, 7.404], [5.935, 5.935, 8.75], [3.957, 5.935, 10.096]]}, "structure_after_relaxing": {"cell_A": [[7.914, 0.0, 0.0], [0.0, 7.914, 0.0], [0.0, 0.0, 10.783]], "symbols": ["Si", "Si", "Si", "Ge", "Ge", "Si", "Si", "Si", "Si", "Si", "Si", "Si", "Ge", "Si", "Ge", "Si", "Si", "Si", "Si", "Si", "Ge", "Si", "Si", "Si", "Si", "Ge", "Ge", "Si", "Si", "Ge", "Si", "Si"], "positions_A": [[0.003, 0.008, 0.68], [1.986, -0.003, 2.011], [2.006, 1.978, 3.327], [0.003, 1.969, 4.67], [0.005, -0.021, 6.095], [1.983, 0.024, 7.445], [1.983, 1.977, 8.771], [0.01, 1.976, 10.109], [0.023, 3.951, 0.653], [1.982, 3.96, 2.003], [1.982, 5.936, 3.349], [0.032, 5.942, 4.699], [0.027, 3.975, 6.064], [2.007, 3.932, 7.422], [1.988, 5.936, 8.778], [-0.017, 5.939, 10.136], [3.953, 0.004, 0.675], [5.927, 0.025, 1.999], [5.906, 1.957, 3.354], [3.952, 1.996, 4.691], [3.952, 0.007, 6.072], [5.931, -0.003, 7.46], [5.932, 1.958, 8.796], [3.948, 1.972, 10.114], [3.933, 3.954, 0.648], [5.932, 3.931, 1.99], [5.931, 5.957, 3.377], [3.924, 5.918, 4.719], [3.932, 3.951, 6.044], [5.906, 3.961, 7.439], [5.929, 5.957, 8.804], [3.976, 5.943, 10.141]]}}, "second_layer": {"material": "Si", "cell": "four atoms", "unstrained_a_by_Vegards_law_A": 5.432, "mean_strain_in_plane_percent": 3.02, "strain_along_growth_axis_percent": -2.31, "mean_tensile_stress_in_plane_GPa": 5.1, "mean_bond_lengths_A": {"Si–Si": 2.382}, "band_gap_eV": {"HSE06": 0.628, "HSE06 with spin–orbit coupling": 0.627}, "HSE06_valleys_above_conduction_edge_eV": {"Δ": [0.49, 0.49, -0.0], "X": [0.63, 0.63, 0.2], "L": [1.12, 1.12, 1.12, 1.12], "Γ": [2.3]}, "r2SCAN_splitting_of_top_two_valence_bands_eV": 0.356, "structure_before_relaxing": {"cell_A": [[3.957, 0.0, 0.0], [0.0, 3.957, 0.0], [0.0, 0.0, 5.282]], "symbols": ["Si", "Si", "Si", "Si"], "positions_A": [[0.0, 0.0, 0.66], [1.978, 0.0, 1.981], [1.978, 1.978, 3.301], [0.0, 1.978, 4.622]]}, "structure_after_relaxing": {"cell_A": [[3.957, 0.0, 0.0], [0.0, 3.957, 0.0], [0.0, 0.0, 5.306]], "symbols": ["Si", "Si", "Si", "Si"], "positions_A": [[-0.0, 0.0, 0.663], [1.978, -0.0, 1.99], [1.978, 1.978, 3.316], [0.0, 1.978, 4.643]]}}, "superlattice_before_relaxing": {"cell_A": [[7.914, 0.0, 0.0], [0.0, 7.914, 0.0], [0.0, 0.0, 32.094]], "symbols": ["Si", "Si", "Si", "Ge", "Ge", "Si", "Si", "Si", "Si", "Si", "Si", "Si", "Ge", "Si", "Ge", "Si", "Si", "Si", "Si", "Si", "Ge", "Si", "Si", "Si", "Si", "Ge", "Ge", "Si", "Si", "Ge", "Si", "Si", "Si", "Si", "Si", "Ge", "Si", "Si", "Si", "Si", "Si", "Si", "Si", "Si", "Si", "Ge", "Ge", "Si", "Si", "Si", "Si", "Si", "Si", "Si", "Si", "Si", "Si", "Si", "Si", "Si", "Si", "Si", "Si", "Si", "Si", "Si", "Si", "Si", "Si", "Si", "Si", "Si", "Si", "Si", "Si", "Si", "Si", "Si", "Si", "Si", "Si", "Si", "Si", "Si", "Si", "Si", "Si", "Si", "Si", "Si", "Si", "Si", "Si", "Si", "Si", "Si"], "positions_A": [[0.003, 0.008, 0.68], [1.986, 7.911, 2.011], [2.006, 1.978, 3.327], [0.003, 1.969, 4.67], [0.005, 7.893, 6.095], [1.983, 0.024, 7.445], [1.983, 1.977, 8.771], [0.01, 1.976, 10.109], [0.023, 3.951, 0.653], [1.982, 3.96, 2.003], [1.982, 5.936, 3.349], [0.032, 5.942, 4.699], [0.027, 3.975, 6.064], [2.007, 3.932, 7.422], [1.988, 5.936, 8.778], [7.897, 5.939, 10.136], [3.953, 0.004, 0.675], [5.927, 0.025, 1.999], [5.906, 1.957, 3.354], [3.952, 1.996, 4.691], [3.952, 0.007, 6.072], [5.931, 7.911, 7.46], [5.932, 1.958, 8.796], [3.948, 1.972, 10.114], [3.933, 3.954, 0.648], [5.932, 3.931, 1.99], [5.931, 5.957, 3.377], [3.924, 5.918, 4.719], [3.932, 3.951, 6.044], [5.906, 3.961, 7.439], [5.929, 5.957, 8.804], [3.976, 5.943, 10.141], [0.003, 0.008, 11.463], [1.986, 7.911, 12.794], [2.006, 1.978, 14.11], [0.003, 1.969, 15.454], [0.023, 3.951, 11.436], [1.982, 3.96, 12.787], [1.982, 5.936, 14.132], [0.032, 5.942, 15.482], [3.953, 0.004, 11.458], [5.927, 0.025, 12.782], [5.906, 1.957, 14.137], [3.952, 1.996, 15.475], [3.933, 3.954, 11.432], [5.932, 3.931, 12.774], [5.931, 5.957, 14.16], [3.924, 5.918, 15.502], [0.0, 0.0, 16.838], [1.978, 0.0, 18.165], [1.978, 1.978, 19.492], [0.0, 1.978, 20.818], [0.0, 0.0, 22.145], [1.978, 0.0, 23.471], [1.978, 1.978, 24.798], [0.0, 1.978, 26.124], [0.0, 0.0, 27.451], [1.978, 0.0, 28.778], [1.978, 1.978, 30.104], [0.0, 1.978, 31.431], [0.0, 3.957, 16.838], [1.978, 3.957, 18.165], [1.978, 5.935, 19.492], [0.0, 5.935, 20.818], [0.0, 3.957, 22.145], [1.978, 3.957, 23.471], [1.978, 5.935, 24.798], [0.0, 5.935, 26.124], [0.0, 3.957, 27.451], [1.978, 3.957, 28.778], [1.978, 5.935, 30.104], [0.0, 5.935, 31.431], [3.957, 0.0, 16.838], [5.935, 0.0, 18.165], [5.935, 1.978, 19.492], [3.957, 1.978, 20.818], [3.957, 0.0, 22.145], [5.935, 0.0, 23.471], [5.935, 1.978, 24.798], [3.957, 1.978, 26.124], [3.957, 0.0, 27.451], [5.935, 0.0, 28.778], [5.935, 1.978, 30.104], [3.957, 1.978, 31.431], [3.957, 3.957, 16.838], [5.935, 3.957, 18.165], [5.935, 5.935, 19.492], [3.957, 5.935, 20.818], [3.957, 3.957, 22.145], [5.935, 3.957, 23.471], [5.935, 5.935, 24.798], [3.957, 5.935, 26.124], [3.957, 3.957, 27.451], [5.935, 3.957, 28.778], [5.935, 5.935, 30.104], [3.957, 5.935, 31.431]]}, "superlattice_after_relaxing": {"cell_A": [[7.914, 0.0, 0.0], [0.0, 7.914, 0.0], [0.0, 0.0, 32.094]], "symbols": ["Si", "Si", "Si", "Ge", "Ge", "Si", "Si", "Si", "Si", "Si", "Si", "Si", "Ge", "Si", "Ge", "Si", "Si", "Si", "Si", "Si", "Ge", "Si", "Si", "Si", "Si", "Ge", "Ge", "Si", "Si", "Ge", "Si", "Si", "Si", "Si", "Si", "Ge", "Si", "Si", "Si", "Si", "Si", "Si", "Si", "Si", "Si", "Ge", "Ge", "Si", "Si", "Si", "Si", "Si", "Si", "Si", "Si", "Si", "Si", "Si", "Si", "Si", "Si", "Si", "Si", "Si", "Si", "Si", "Si", "Si", "Si", "Si", "Si", "Si", "Si", "Si", "Si", "Si", "Si", "Si", "Si", "Si", "Si", "Si", "Si", "Si", "Si", "Si", "Si", "Si", "Si", "Si", "Si", "Si", "Si", "Si", "Si", "Si"], "positions_A": [[0.003, 0.005, 0.681], [1.989, 7.911, 2.006], [2.008, 1.977, 3.324], [0.002, 1.969, 4.665], [0.004, 7.894, 6.097], [1.983, 0.025, 7.448], [1.983, 1.978, 8.775], [0.011, 1.977, 10.113], [0.029, 3.954, 0.652], [1.983, 3.961, 2.005], [1.983, 5.938, 3.348], [0.032, 5.943, 4.698], [0.027, 3.975, 6.064], [2.008, 3.932, 7.425], [1.988, 5.936, 8.783], [7.898, 5.939, 10.142], [3.953, -0.001, 0.661], [5.924, 0.019, 1.992], [5.904, 1.958, 3.343], [3.953, 1.996, 4.689], [3.952, 0.008, 6.074], [5.93, 7.911, 7.466], [5.932, 1.958, 8.802], [3.947, 1.971, 10.12], [3.927, 3.959, 0.641], [5.93, 3.937, 1.981], [5.929, 5.958, 3.377], [3.923, 5.919, 4.72], [3.931, 3.95, 6.045], [5.905, 3.961, 7.442], [5.928, 5.957, 8.811], [3.976, 5.943, 10.15], [0.005, 0.009, 11.467], [1.983, 7.911, 12.806], [2.003, 1.979, 14.122], [0.007, 1.972, 15.486], [0.024, 3.95, 11.443], [1.982, 3.96, 12.796], [1.978, 5.935, 14.145], [0.03, 5.939, 15.507], [3.953, 0.005, 11.469], [5.932, 0.027, 12.787], [5.911, 1.953, 14.151], [3.95, 1.975, 15.485], [3.934, 3.953, 11.441], [5.933, 3.929, 12.785], [5.936, 5.962, 14.167], [3.927, 5.937, 15.505], [0.011, -0.021, 16.848], [1.983, 0.001, 18.171], [1.979, 1.98, 19.492], [-0.003, 1.979, 20.811], [-0.001, -0.0, 22.139], [1.978, 0.0, 23.467], [1.978, 1.978, 24.795], [-0.001, 1.979, 26.121], [-0.003, -0.0, 27.446], [1.977, -0.001, 28.766], [1.977, 1.973, 30.091], [0.009, 1.974, 31.43], [0.006, 3.976, 16.839], [1.982, 3.955, 18.161], [1.982, 5.933, 19.49], [-0.001, 5.934, 20.811], [-0.002, 3.957, 22.14], [1.978, 3.956, 23.467], [1.978, 5.935, 24.795], [-0.001, 5.935, 26.121], [-0.001, 3.957, 27.449], [1.977, 3.958, 28.776], [1.975, 5.942, 30.098], [0.004, 5.941, 31.437], [3.946, 0.001, 16.828], [5.931, -0.005, 18.149], [5.935, 1.978, 19.476], [3.96, 1.979, 20.813], [3.958, 0.001, 22.141], [5.936, -0.0, 23.468], [5.935, 1.979, 24.795], [3.958, 1.979, 26.122], [3.959, -0.0, 27.448], [5.936, 0.001, 28.779], [5.936, 1.978, 30.11], [3.947, 1.976, 31.424], [3.951, 3.954, 16.818], [5.932, 3.961, 18.148], [5.932, 5.935, 19.484], [3.958, 5.935, 20.817], [3.958, 3.956, 22.142], [5.936, 3.957, 23.468], [5.935, 5.935, 24.794], [3.958, 5.935, 26.122], [3.957, 3.957, 27.451], [5.937, 3.957, 28.78], [5.938, 5.936, 30.108], [3.952, 5.939, 31.422]]}, "run_times": ["r²SCAN+rVV10 relaxation of a strained layer in VASP, 2 runs (4 to 32 atoms): 34 to 1,113 s each on 16 vCPUs (AMD EPYC).", "r²SCAN and HSE06 levels of a strained layer in VASP, 2 runs (4 to 32 atoms): 13 to 810 s each on 16 vCPUs (AMD EPYC).", "r²SCAN levels of a strained layer, without and with spin–orbit coupling, in VASP, 2 runs (4 to 32 atoms): 20 to 360 s each on 16 vCPUs (AMD EPYC, Intel Xeon).", "r²SCAN relaxation of the superlattice in VASP (96 atoms): 1,387 s on 60 vCPUs (AMD EPYC)."]}